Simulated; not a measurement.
{"formula": "IrAsP", "space_group": "P2_1", "property": "band gap under pressure", "method": {"name": "r²SCAN, from cells of slightly less and more volume with the shape and atoms relaxed, at 0 K", "program": "dft", "known_error": "In our tests of r²SCAN on nine mostly stiff crystals without moments, the gap's dE/d ln V was on average 1.0 eV from the measured one and its dE/dP 7 meV per GPa, though a soft crystal's error per GPa can be many times that."}, "notes": ["The slopes leave out spin–orbit coupling, which can change them."], "caution": "Some of these results are doubtful; see the notes after them.", "structure": {"cell": {"a": 5.934, "b": 5.947, "c": 6.034, "beta": 112.25}, "sites": [["Ir", "2a", 0.2196, 0, 0.4676], ["Ir", "2a", 0.2365, 0.5015, 0.9501], ["As", "2a", 0.1643, 0.8801, 0.0631], ["As", "2a", 0.3416, 0.3832, 0.3805], ["P", "2a", 0.162, 0.6332, 0.5663], ["P", "2a", 0.3464, 0.1274, 0.8761]], "relaxed_in": "r²SCAN", "starting_structure": "a calculated one from the Alexandria database"}, "values": {"gap_slope_with_pressure_meV_per_GPa": 13.0, "gap_slope_with_log_volume_eV": -2.41, "least_direct_gap_slope_with_log_volume_eV": null, "hydrostatic_bulk_modulus_GPa": 186}, "ground_state": {"method": "r²SCAN", "program": "dft", "energy_above_hull_meV_per_atom": 37, "band_gap_eV": 0.81, "band_gap_with_spin_orbit_eV": 0.79, "magnetic_order": "none"}, "notes_on_the_results": {"notes": ["With 2% less and more volume (steps of 0.02 in ln V), and the shape and atoms relaxed, the pressure changes by +3.89 and −3.54 GPa, which is a bulk modulus of 186 GPa. Each 1% of volume changes a by 0.36%, b by 0.29% and c by 0.31%, and the angles too.", "The r²SCAN gap changes by +48 meV when squeezed and by −48 meV when stretched, so dE/d ln V is −2.41 eV and dE/dP is 13.0 meV per GPa.", "The least direct gap changes by +28 meV when squeezed and by −44 meV when stretched. Those make no single slope. The squeezed side alone gives a dE/d ln V of −1.40 eV and the stretched side −2.22, and neither counts as a result.", "The remaining notes are on the crystal's structure and ground state.", "The crystal lies 37 meV per atom above another structure of this formula, one from Alexandria in space group P2_1/c.", "At its size, the gap in r²SCAN is typically 20 to 40% too narrow, by our tests, and can be under half the real one."]}, "run_times": {"this_property": ["r²SCAN relaxation in a fixed cell, 7 runs (12 atoms, 192 k-points): from 19 s (3 steps) to 29 s (6 steps) on 16 vCPUs (AMD EPYC), summing to 3.0 min.", "r²SCAN single point with band energies, 3 runs (12 atoms, bands at 54 k-points): from 9 s to 13 s (both of those: 120 k-points) on 16 vCPUs (AMD EPYC), summing to 32 s.", "Together these used 56 vCPU-minutes."]}}